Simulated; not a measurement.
{"kind": "a ferroelectric domain wall in a random alloy", "material": "Zr₀.₇₅₀Ti₀.₂₅₀O₂", "phase": "the polar orthorhombic phase (Pca2₁), with its long axis a, its polar and spacer layers of oxygen stacked along b, and its polar axis c. Its non-polar parent is taken as the cubic fluorite", "condition": "on its own relaxed lattice", "wall": "180° wall on (010), with the tetragonal pattern reversed and the polar layers in register, which is locally Pbca", "domains": "B is A under the operation (a,b,−c) about a cation's site of the cubic fluorite. The tetragonal pattern is the oxygen columns' alternating shift along a.", "route": "As the wall moves, the threefold oxygens pass through the cations' plane, into the next tetrahedron along c. A layer that is half switched shears towards the monoclinic phase, and isn't counted as a form of this wall.", "method": "Plane-wave PAW DFT at 0 K, with no applied field and no zero-point energy, in the DFT code, whose builds are named with the runs below. The main method is r²SCAN+rVV10, on whose forces the structures were relaxed. The periodic cell has 168 sites and two walls, and is 35 Å long. It holds one random arrangement (number 1), with the guests spread evenly over the planes, and its lattice is the single domain's, relaxed in the host's shape. The wall's energy is the mean of four walls, from two cells in which the domains have changed places, so that the alloy's local preference for either domain cancels. One wall was then put at four places, 5.0 Å apart, which climbing elastic bands join. The learned potential PET-MAD proposed starts and steps. It relaxed 6 shaken copies of each single domain, 11 of each place of the wall and several starting paths for each band, and DFT tried the lowest. A copy of a single domain in which a row had reversed wasn't counted, though in a rich alloy one can be lower. The values in r²SCAN, PBEsol, LDA and HSE06 are single points on the main method's structures, stretched as each one's lattice of the pure host is, which tend to agree better than separate relaxations would. In a rich alloy the pure host's stretch leaves the other methods under stress. The DFT code's energies are on a shifted 2×2×1 k-mesh, at a cutoff of 540 eV (510 in HSE06). Its search for lower electronic states was on for each of those points, which were closed shells, without spin.", "numerical_checks": "One arrangement in a small cell is only a sample. Along one series of AlScN the wall's energy strayed from a smooth trend by up to about 20%. Barriers hold only for the cell that is named, since in AlN eight lone defects' effects on one changed by 100% of their mean size, on average, in a cell of twice the area.", "series": ["The 180° wall on (010), with the tetragonal pattern reversed and the polar layers in register, which is locally Pbca, moving so that the threefold oxygens pass through the cations' plane, into the next tetrahedron along c, in ZrO₂ alloyed with Ti, in arrangement 1, changing the share of its Zr that is replaced", "The 180° wall on (010), with the tetragonal pattern reversed and the polar layers in register, which is locally Pbca, moving so that the threefold oxygens pass through the cations' plane, into the next tetrahedron along c, in ZrO₂ with about 25% of its Zr replaced, in arrangement 1, changing the guests"], "lab_check": "No measured wall energy, barrier or binding energy was found for HfO₂ or ZrO₂, so these values are unchecked. Of the first twelve 180° walls calculated in Hf₀.₅Zr₀.₅O₂, the main method's lowest is the one that is locally Pbca, which is the one that has been imaged (PMC8814215). That is a weak test, since earlier calculations agree. A preprint's line scans find more La at two of HfO₂'s walls than in the domains (arXiv:2603.15041), and our mark, set beforehand, was that La paired with a vacancy binds by over 0.05 eV at more than half of the walls. It does so at four of the six that were calculated, one of them by only 0.07 eV, and the other two give no binding, since the vacancy hops. That too is weak, as it tests only a sign, and our rule for telling a hop was settled after those runs.", "wall_energy_mJ_per_m2": {"r²SCAN+rVV10": 35, "r²SCAN": 57, "PBEsol": 24, "LDA": -1, "HSE06": 72}, "mean_barrier_of_the_three_steps_in_both_directions_mJ_per_m2": {"r²SCAN+rVV10": 214, "r²SCAN": 245, "PBEsol": 197, "LDA": 180, "HSE06": 292}, "agreement": "The methods include one that is about zero for the wall's energy, and span 101% of the largest value. The methods agree on the sign of the mean barrier to one step of the wall, and span 38% of the largest value.", "frame": "The wall lies in the xy plane, with the domain A above it and B below, and a step moves it upwards, so that B grows. From the non-polar parent, A's cations are shifted against its anions towards +x, and B's towards −x, and at a 90° wall both towards +z as well. A row is a line of atoms along x.", "steps": [{"band": 1, "cations_beside_the_oxygens_that_move": {"Ti": 2, "Zr": 6}, "barrier_upwards_and_downwards_eV": {"r²SCAN+rVV10": [0.652, 0.944], "r²SCAN": [0.691, 1.153], "PBEsol": [0.642, 0.815], "LDA": [0.667, 0.633], "HSE06": [0.772, 1.418]}}, {"band": 2, "cations_beside_the_oxygens_that_move": {"Zr": 6, "Ti": 2}, "barrier_upwards_and_downwards_eV": {"r²SCAN+rVV10": [0.931, 0.557], "r²SCAN": [1.064, 0.603], "PBEsol": [0.821, 0.532], "LDA": [0.734, 0.537], "HSE06": [1.243, 0.683]}}, {"band": 3, "cations_beside_the_oxygens_that_move": {"Zr": 6, "Ti": 2}, "barrier_upwards_and_downwards_eV": {"r²SCAN+rVV10": [0.619, 0.564], "r²SCAN": [0.764, 0.643], "PBEsol": [0.567, 0.524], "LDA": [0.451, 0.491], "HSE06": [0.958, 0.749]}}], "in_r²SCAN+rVV10": {"lattice_Å": {"a": 5.295, "b": 4.983, "c": 5.03}, "shift_between_the_domains_as_a_share_of_the_pure_host's": 1.169, "wall's_area_in_the_cell_Å2": 53.3, "pure_host's_wall_energy_mJ_per_m2": -23, "bonds_and_charges": {"about": "An ion's neighbours are the counter-ions within 1.27 times the mean of its three shortest bonds.", "in_a_single_domain": {"O": {"least_and_most_Bader_charge": [-1.36, -1.18]}, "Zr": {"ions_by_number_of_neighbours": {"6": 1, "7": 40, "8": 1}, "shortest_mean_longest_bond_Å": [1.984, 2.168, 2.554], "least_and_most_Bader_charge": [2.68, 2.71]}, "Ti": {"ions_by_number_of_neighbours": {"6": 12, "7": 2}, "shortest_mean_longest_bond_Å": [1.808, 2.013, 2.435], "least_and_most_Bader_charge": [2.34, 2.37]}}, "within_2.9_Å_of_the_walls": {"O": {"least_and_most_Bader_charge": [-1.36, -1.21]}, "Zr": {"ions_by_number_of_neighbours": {"7": 14}, "shortest_mean_longest_bond_Å": [1.986, 2.16, 2.285], "least_and_most_Bader_charge": [2.68, 2.69]}, "Ti": {"ions_by_number_of_neighbours": {"7": 2}, "shortest_mean_longest_bond_Å": [1.893, 2.066, 2.211], "least_and_most_Bader_charge": [2.36, 2.36]}}}, "about_the_shift_between_the_domains": "It's the oxygens' travel on this route, which grows as the polar distortion weakens."}, "gap_on_the_k-mesh,_which_misses_Γ,_in_a_single_domain_and_with_the_walls_eV": {"r²SCAN+rVV10": [3.3, 3.17], "HSE06": [4.57, 4.41]}, "structure_in_r²SCAN+rVV10": {"about": "The atoms within 2.9 Å of the plane where the domains were joined, in Å.", "cell": [[5.03, 5.295, 0.0], [-5.03, 5.295, 0.0], [0.361, -0.042, 34.794]], "atoms": ["O -0.815 1.912 -2.355", "O -3.302 5.912 -2.296", "O -0.899 4.552 -2.859", "O 1.529 3.318 -2.823", "O -0.819 7.221 -2.119", "O -3.347 0.658 -2.141", "O -5.959 4.514 -2.833", "O -3.364 3.321 -2.895", "Zr -0.141 0.126 -1.241", "Zr 2.368 2.445 -1.206", "Zr -0.138 5.431 -1.178", "Zr -2.647 2.439 -1.224", "O 1.137 1.337 0.120", "O -1.388 6.520 0.205", "O 1.087 3.878 -0.149", "O 3.581 3.987 -0.167", "O 1.142 6.647 0.209", "O -1.364 1.237 0.118", "O -3.945 3.882 -0.280", "O -1.411 3.979 -0.250", "Zr -0.148 2.771 1.161", "Zr -2.663 5.068 1.114", "Zr -0.157 8.083 1.131", "Zr 2.351 5.107 1.177", "O 0.635 1.929 2.843", "O -1.975 5.943 2.836", "O 0.478 4.613 2.241", "O 3.032 3.298 2.311", "O 0.534 7.209 2.800", "O -1.873 0.652 2.790", "O -4.474 4.549 2.100", "O -1.985 3.282 2.071"]}, "run_times": ["r²SCAN+rVV10 relaxation of the unit cell, with starts or steps proposed by the learned potential PET-MAD, and its Berry phases (12 atoms): 42 s on 8 vCPUs (AMD EPYC).", "r²SCAN+rVV10 relaxations and elastic bands of a clean wall in the DFT code, with starts or steps proposed by the learned potential PET-MAD and a rough term for long-range fields (84 atoms): 971 s on 16 vCPUs (AMD EPYC).", "r²SCAN+rVV10 single points, with a search for lower electronic states, 2 runs (84 to 168 atoms): 196 to 1,059 s each on 16 vCPUs (AMD EPYC, Intel Xeon).", "r²SCAN+rVV10 relaxations of the alloy's two single domains, in the DFT code, with starts or steps proposed by the learned potential PET-MAD (168 atoms): 1,434 s on 16 vCPUs (Intel Xeon).", "r²SCAN+rVV10 relaxations of the alloy with the wall at one place, in the DFT code, with starts or steps proposed by the learned potential PET-MAD, 5 runs (168 atoms): 196 to 712 s each on 16 vCPUs (AMD EPYC, Intel Xeon).", "r²SCAN+rVV10 elastic bands of one step of the wall, in the DFT code, with starts or steps proposed by the learned potential PET-MAD, 3 runs (168 atoms): 1,141 to 2,218 s each on 16 vCPUs (AMD EPYC, Intel Xeon).", "r²SCAN relaxation of the unit cell, with starts or steps proposed by the learned potential PET-MAD, and its Berry phases (12 atoms): 49 s on 8 vCPUs (AMD EPYC).", "r²SCAN single points, with a search for lower electronic states (168 atoms): 3,520 s on 16 vCPUs (Intel Xeon).", "PBEsol relaxation of the unit cell, with starts or steps proposed by the learned potential PET-MAD, and its Berry phases (12 atoms): 51 s on 8 vCPUs (AMD EPYC).", "PBEsol single points, with a search for lower electronic states (168 atoms): 254 s on 16 vCPUs (AMD EPYC).", "LDA relaxation of the unit cell, with starts or steps proposed by the learned potential PET-MAD, and its Berry phases (12 atoms): 42 s on 8 vCPUs (AMD EPYC).", "LDA single points, with a search for lower electronic states (168 atoms): 236 s on 16 vCPUs (AMD EPYC).", "HSE06 relaxation of the unit cell, with starts or steps proposed by the learned potential PET-MAD (12 atoms): 51 s on 8 vCPUs (AMD EPYC).", "HSE06 single points, with a search for lower electronic states (168 atoms): 10,587 s on 16 vCPUs (Intel Xeon)."]}